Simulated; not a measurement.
{"formula": "CrCoNi", "space_group": "Imm2", "property": "orbital make-up of the electronic states", "method": {"name": "r²SCAN, with Löwdin's projections of the states", "program": "our DFT code", "known_error": "In our tests on 61 crystals, our DFT code and VASP agreed within 0.05 eV on a centre and 1 point on a share nine times in ten, but another choice of orbitals often changes a share by 10 to 60% of itself, and typically moves a centre by 0.1 eV, or by 0.3 for an early metal's d and 0.7 for a metal's p."}, "notes": ["Our DFT code projects the states on free atoms' orbitals, made orthogonal by Löwdin's method, and our own script averages over energy, so counts and shares are approximate.", "A shell's centre is the mean energy of the middle 80% of its filled states, over all its element's atoms, and its marks are the means around their 10% and 90% points. Its count includes its share of the bonds, so a formally empty shell has one too.", "Energies are from the Fermi level, and states are counted down to −12 eV, or −17 for Cr 3d. A shell may have gaps between its marks, so its centre is a mean and needn't be a level. Weight in a distant band can pull a mark far out, and the centre too.", "Densities of states are of both spins, and are converged to about 5%, except beside narrow peaks and in dips. Those at the Fermi level are averaged over about 0.1 eV, so beside a steep edge they take in its tail.", "The rest of the states lies in shells that aren't named, such as most elements' outer s, or in no orbital, as between the atoms. Most metals' empty p shells aren't projected on, so their neighbours' counts and shares take in part of that weight.", "The remaining notes are on the crystal's structure and ground state.", "r²SCAN puts the magnetic metals Cr, Fe and Co too low in energy beside many of their compounds, so one that has been made can seem unstable, most of all where that element is among its competing phases.", "r²SCAN can give a metal moments that are too large, or that the real one lacks, and can choose the wrong order."], "caution": "The crystal's structure or ground state is in some doubt; see the notes after the results.", "values": {"filled_shells": {"Cr 3d": {"electrons_per_atom": 5.1, "centre_eV": -2.31, "lower_mark_eV": -4.5, "upper_mark_eV": -0.6}, "Co 3d": {"electrons_per_atom": 7.7, "centre_eV": -2.51, "lower_mark_eV": -4.3, "upper_mark_eV": -0.6}, "Ni 3d": {"electrons_per_atom": 8.8, "centre_eV": -2.21, "lower_mark_eV": -4.0, "upper_mark_eV": -0.7}}, "states_at_the_fermi_level_per_eV_per_atom": 0.81, "mean_states_per_eV_per_atom_in_ranges_from_the_fermi_level": {"−1.5 to 0 eV": 1.5, "−0.3 to 0 eV": 0.82, "0 to 0.3 eV": 0.75, "0 to 1.5 eV": 0.82}, "shares_at_the_fermi_level_percent": {"Co 3d": 32, "Ni 3d": 30, "Cr 3d": 27, "the rest": 11}, "states_at_the_fermi_level_per_eV_per_atom_of_its_element": {"Cr 3d": 0.66, "Co 3d": 0.77, "Ni 3d": 0.74}}, "structure": {"cell": {"a": 2.568, "b": 3.447, "c": 7.654}, "sites": [["Cr", "2a", 0, 0, 0], ["Co", "2a", 0, 0, 0.3267], ["Ni", "2a", 0, 0, 0.6674]], "relaxed_in": "r²SCAN", "starting_structure": "a calculated one from the Alexandria database"}, "ground_state": {"method": "r²SCAN", "program": "our DFT code", "energy_above_hull_meV_per_atom": 158, "magnetic_order": "antiferromagnetic"}, "notes_on_the_results": {"notes": ["Within 1.5 eV of the Fermi level the density of states, per eV and atom and averaged over about 0.1 eV, is highest (1.86) at −1.05 eV. Within 1.5 eV of the Fermi level it is lowest (0.67) at +0.85 eV.", "The remaining notes are on the crystal's structure and ground state.", "In its magnetic order, a distortion strains the crystal by up to 0.5% and shifts atoms by up to 0.04 Å, which is averaged out in the structure that is given."]}, "run_times": {"this_property": ["Our DFT code, r²SCAN single point with density of states (6 atoms, 847 k-points, 6,174-point k-mesh for the density of states, spin-polarised): 92 s on 16 vCPUs (AMD EPYC)."]}}